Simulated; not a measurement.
{"formula": "As2Se2S", "space_group": "C2/m", "property": "Seebeck coefficient against doping and temperature", "of": {"carriers": "holes"}, "method": {"name": "Boltzmann equation at a constant relaxation time, on HSE06's bands with spin–orbit coupling, as our own script fitted them to its levels and r²SCAN's", "program": "The DFT code and BoltzTraP2 26.3.1", "known_error": "In our tests on 16 doped crystals with gaps under 1 eV in r²SCAN, it missed 66 measured coefficients by 20 μV/K in the median, and nine in ten by under 70. Our checks add no k-points between the lines that a note describes, so a value can occasionally be off by several times what they show, above all where many bands cross near an edge, as in a supercell."}, "notes": ["Each mass is that of one parabolic band with as many holes and the same conductivity or Seebeck coefficient.", "The values without an axis are for grains of all orientations side by side. In so low a symmetry the axes are the conductivity's principal ones, which are found anew at each doping and temperature.", "While one sign of carrier conducts, the coefficient depends on how the relaxation time changes with energy, and not on its length. The second set of values has scattering in proportion to the density of states, which in doped crystals missed measurements by more, nearly always falling short, and sometimes had the wrong sign.", "Doping only moves the Fermi level in the static crystal's bands, which is crude at 10²¹ per cm³. Phonon drag and polarons are left out, and whether the crystal can be so doped or so heated isn't calculated."], "caution": "Some of these results are doubtful; see the notes after them.", "structure": {"cell": {"a": 20.328, "b": 3.684, "c": 6.697, "beta": 108.7}, "sites": [["As", "4i", 0.1452, 0, 0.3189], ["As", "4i", 0.3272, 0, 0.1258], ["Se", "4i", 0.0879, 0, 0.9375], ["Se", "4i", 0.4243, 0, 0.597], ["S", "4i", 0.2545, 0, 0.7811]], "relaxed_in": "r²SCAN+rVV10", "starting_structure": "a calculated one from the Alexandria database"}, "values": {"net_doping_per_cm3": [1e+18, 1e+19, 1e+20, 1e+21], "seebeck_coefficient_microvolt_per_K": {"300 K": [524, 328, 155, 51], "600 K": [635, 438, 248, 93], "900 K": [684, 500, 306, 133]}, "seebeck_coefficient_with_scattering_by_density_of_states_microvolt_per_K": {"300 K": [465, 268, 87, 15], "600 K": [551, 353, 163, 34], "900 K": [538, 414, 222, 67]}, "seebeck_coefficient_by_axis_microvolt_per_K": {"best conducting": {"300 K": [512, 316, 143, 64], "600 K": [610, 412, 222, 108], "900 K": [699, 523, 328, 146]}, "second": {"300 K": [550, 353, 176, 29], "600 K": [664, 467, 275, 64], "900 K": [659, 469, 274, 104]}, "third": {"300 K": [510, 314, 148, 62], "600 K": [640, 443, 258, 112], "900 K": [709, 516, 323, 154]}}, "conductivity_over_relaxation_time_1e18_per_ohm_m_s": {"300 K": [0.038, 0.38, 3.8, 28], "600 K": [0.034, 0.34, 3.3, 25], "900 K": [0.028, 0.28, 2.7, 22]}, "conductivity_over_relaxation_time_by_axis_1e18_per_ohm_m_s": {"best conducting": {"300 K": [0.061, 0.61, 5.9, 42], "600 K": [0.048, 0.47, 4.4, 37], "900 K": [0.037, 0.37, 3.7, 33]}, "second": {"300 K": [0.035, 0.35, 4.0, 31], "600 K": [0.039, 0.39, 4.0, 26], "900 K": [0.035, 0.34, 3.3, 22]}, "third": {"300 K": [0.017, 0.17, 1.6, 13], "600 K": [0.014, 0.14, 1.4, 12], "900 K": [0.013, 0.13, 1.2, 11]}}, "undoped_seebeck_coefficient_microvolt_per_K": {"600 K": -569, "900 K": -398}, "undoped_seebeck_coefficient_with_scattering_by_density_of_states_microvolt_per_K": {"600 K": -946, "900 K": -634}, "undoped_seebeck_coefficient_by_axis_microvolt_per_K": {"best conducting": {"600 K": -783, "900 K": -533}, "second": {"600 K": -307, "900 K": -217}, "third": {"600 K": 72, "900 K": 112}}, "undoped_conductivity_over_relaxation_time_1e18_per_ohm_m_s": {"600 K": 6.5e-05, "900 K": 0.0058}, "undoped_conductivity_over_relaxation_time_by_axis_1e18_per_ohm_m_s": {"best conducting": {"600 K": 0.00012, "900 K": 0.011}, "second": {"600 K": 6.2e-05, "900 K": 0.005}, "third": {"600 K": 1.4e-05, "900 K": 0.0012}}, "undoped_carriers_of_each_sign_per_cm3": {"600 K": 450000000000000.0, "900 K": 4.9e+16}, "fermi_level_below_the_valence_band_top_eV": {"300 K": [-0.09, -0.03, 0.05, 0.2], "600 K": [-0.25, -0.13, 0.0, 0.19], "900 K": [-0.43, -0.25, -0.07, 0.16]}, "conductivity_mass_in_electron_masses": {"300 K": [0.75, 0.75, 0.74, 1.0], "600 K": [0.83, 0.84, 0.86, 1.1], "900 K": [1.0, 1.0, 1.0, 1.3]}, "seebeck_mass_in_electron_masses": {"300 K": [1.3, 1.3, 1.4, 1.7], "600 K": [1.5, 1.5, 1.6, 1.7], "900 K": [1.6, 1.6, 1.6, 1.7]}, "highest_power_factor_over_relaxation_time_1e10_W_per_m_K2_s": {"300 K": 11, "600 K": 27, "900 K": 40}, "doping_at_that_power_factor_per_cm3": {"300 K": 4e+20, "600 K": 4e+20, "900 K": 6e+20}, "seebeck_coefficient_at_that_power_factor_microvolt_per_K": {"300 K": 87, "600 K": 150, "900 K": 164}, "with_a_coefficient_of_at_least_100_microvolt_per_K": {"highest_power_factor_over_relaxation_time_1e10_W_per_m_K2_s": {"300 K": 11}, "doping_at_that_power_factor_per_cm3": {"300 K": 3e+20}, "seebeck_coefficient_at_that_power_factor_microvolt_per_K": {"300 K": 101}}, "gap_of_these_bands_eV": 1.18}, "ground_state": {"method": "r²SCAN+rVV10", "program": "dft", "energy_above_hull_meV_per_atom": 39, "magnetic_order": "none"}, "notes_on_the_results": {"notes": ["The bands are r²SCAN's, corrected by a fit to HSE06's own levels at 36 k-points. Near the edges the fit misses a point that is left out of it by about 5 meV, on average.", "The bands have a gap of 1.18 eV, against a gap of 0.86 eV in r²SCAN with spin–orbit coupling.", "Within 0.3 eV of their top, the valence bands have maxima at Γ (one valley), at a point near k = (1.11, 0.09, −0.45) (2 valleys, 0.15 eV lower) and at a point near k = (1.01, 0.12, −0.23) (4 valleys, 0.29 eV lower). Here k is in the reciprocal axes of the conventional cell. Valleys with a barrier of under 15 meV between them count as one. Where two bands cross, the interpolation can make the crossing look like a valley.", "The sums count the calculated bands' states within 1.2 eV of the band edges, with BoltzTraP2's limit on the Fermi function's argument (fd._FD_XMAX) set to 60. For the second set, our script finds the mean squared velocity at each energy in bins of 0.005 meV, on up to eight randomly shifted k-meshes.", "BoltzTraP2 interpolated the bands from 2,116 k-points that symmetry leaves distinct, and misses further points near the edges by about 1 meV. The crystal's lattice planes lie up to 9.6 Å apart, so each k-point near a band edge was put on a line of 16 across the zone, at right angles to those planes. As a check, the sums were repeated with lines of half as many, and with a Fourier series that is smoother from one line to the next, each time with other random shifts. That changes the given tables of Seebeck coefficients and conductivities by 2% or less, with a coefficient's size taken as at least 86 μV/K and at most 500.", "The undoped crystal's own electrons and holes change the coefficient by 10 μV/K or more up to 10¹⁸ per cm³ at 900 K, and the second set's often at heavier doping and lower temperature too. Those values hang on the gap, and on giving electrons and holes the same relaxation time.", "The undoped values hang on the gap, and the coefficient above all on the assumption that electrons and holes have the same relaxation time. At 600 and 900 K they hold only for a perfect crystal, since a real one's defects can outnumber so few carriers. At 300 K so few carriers cross the gap that they aren't given.", "The highest power factor is sought among the dopings of 10¹⁷ to 10²¹ per cm³ that give the coefficient the carriers' own sign, and leave the Fermi level within 0.5 eV of the gap. At 300 K its coefficient is under 100 μV/K in size, so the carriers' own conduction of heat would leave a poor thermoelectric.", "The remaining notes are on the crystal's structure and ground state.", "The crystal's relaxation moved far from the starting structure.", "Another structure of this formula, one from our own calculations in space group P1, whose strongest bonds, judged by their lengths, form layers, lies 38 meV per atom below the crystal.", "At its size, the gap in r²SCAN+rVV10 is typically 20 to 40% too narrow, by our tests, and can be under half the real one."]}, "run_times": {"this_property": ["r²SCAN single point, 2 runs (10 atoms): 7 s (36 k-points) and 19 s (160 k-points) on 4 vCPUs (AMD EPYC).", "r²SCAN single point with band energies (10 atoms, 135 k-points, bands at 138 k-points): 9 s on 16 vCPUs (AMD EPYC).", "r²SCAN single point with band energies, 2 runs (10 atoms, 135 k-points): 11 s (bands at 16 k-points) and 13 s (bands at 15 k-points) on 4 vCPUs (AMD EPYC).", "r²SCAN+SOC single point with band energies, 10 runs (10 atoms, 96 k-points): from 17 s (bands at 6 k-points) to 39 s (bands at 87 k-points) on 16 vCPUs (AMD EPYC), summing to 4.7 min.", "Gaussian-process model of a hybrid's correction to the bands, 3 runs: 2 s each on 4 vCPUs (AMD EPYC), summing to 6 s.", "HSE06+SOC single point with band energies, 2 runs (10 atoms, 15 k-points, light settings): 72 s (bands at 12 k-points) and 96 s (bands at 18 k-points) on 16 vCPUs (AMD EPYC).", "r²SCAN+SOC single point with band energies, 15 runs (10 atoms, 96 k-points): from 32 s to 1.9 min (both of those: bands at 107 k-points) on 16 vCPUs (Intel Xeon), summing to 15 min.", "BoltzTraP2, band interpolation and Boltzmann transport (10 atoms, 9 bands, 2,116 irreducible k-points): 1.8 min on 16 vCPUs (AMD EPYC).", "BoltzTraP2, band interpolation and Boltzmann transport, 2 runs (10 atoms, 9 bands): 74 s (1,241 irreducible k-points) and 74 s (2,116 irreducible k-points) on 4 vCPUs (AMD EPYC).", "BoltzTraP2, band interpolation and search for valleys (10 atoms, 9 bands, 515 irreducible k-points): 23 s on 4 vCPUs (AMD EPYC).", "Together these used 6.8 vCPU-hours."]}}